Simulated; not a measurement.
{"series": "on hydroxylated monoclinic HfO₂(-111), with 2.3 terminal OH and 2.3 bridging OH per nm²: first a precursor of Hf binds at O–H and loses NMe₂ as HNMe₂; and in this step the radical O takes a hydrogen from the grafted group's NMe₂", "what_changes": "the rest of the precursor", "about": "These values are gathered from the members' own records, and the series may have further members that aren't given here. A pair of members is compared in the methods that have both. The methods disagree on it if two put it in opposite orders, each by more than any stated margin, and it's otherwise too close to tell if one is within that margin. Signs are counted likewise. A percentage is null where the mean size is within the margin. Agreement between methods doesn't show that they're right.", "quantities": [{"quantity": "the reaction energy, in eV", "methods_and_checks": ["Plane-wave PAW DFT on slabs in the DFT code, with no zero-point terms. A learned potential proposed the structures, r²SCAN+rVV10 converged them, and any other method is a single point on those. This sort of step hasn't been checked against measurements. Where 17 of our saddles' energies from the gas were set against experiments, mostly for small molecules on silicon and metals, r²SCAN+rVV10 was off by 0.38 eV on average (70% of their mean size), and too low in 16. On the same structures the error was 0.30 eV (55%) in rev-vdW-DF2, 0.28 eV (51%) in RPBE. RPBE has no dispersion term, so can put a state that dispersion binds, as it does a large adsorbed molecule, far too high. The methods' agreement is therefore also counted without it."], "members": [{"member": "Hf(NMe₂)₄", "r²SCAN+rVV10": -0.89, "HSE06-D3(BJ)": -0.7, "rev-vdW-DF2": -0.95, "RPBE": -1.01, "ωB97M-V": -0.68}, {"member": "HfCp(NMe₂)₃", "r²SCAN+rVV10": -0.95, "HSE06-D3(BJ)": -0.76, "rev-vdW-DF2": -1.01, "RPBE": -1.05, "ωB97M-V": -0.73}], "agreement": {"margin": 0.03, "all methods but RPBE": {"on_each_member's_sign": {"agree": 2, "disagree": 0}, "on_each_pair's_order": {"agree": 1, "disagree": 0}}, "all methods": {"on_each_member's_sign": {"agree": 2, "disagree": 0}, "on_each_pair's_order": {"agree": 1, "disagree": 0}}, "HSE06-D3(BJ) against r²SCAN+rVV10": {"on_each_member's_sign": {"agree": 2, "disagree": 0}, "on_each_pair's_order": {"agree": 1, "disagree": 0}, "mean_difference": 0.19, "mean_absolute_difference_as_percent_of_the_mean_size": 20.7, "mean_absolute_difference_in_changes_between_members_as_percent_of_their_mean_size": 0.0}, "rev-vdW-DF2 against r²SCAN+rVV10": {"on_each_member's_sign": {"agree": 2, "disagree": 0}, "on_each_pair's_order": {"agree": 1, "disagree": 0}, "mean_difference": -0.06, "mean_absolute_difference_as_percent_of_the_mean_size": 6.5, "mean_absolute_difference_in_changes_between_members_as_percent_of_their_mean_size": 0.0}, "ωB97M-V against r²SCAN+rVV10": {"on_each_member's_sign": {"agree": 2, "disagree": 0}, "on_each_pair's_order": {"agree": 1, "disagree": 0}, "mean_difference": 0.215, "mean_absolute_difference_as_percent_of_the_mean_size": 23.4, "mean_absolute_difference_in_changes_between_members_as_percent_of_their_mean_size": 16.7}, "RPBE against r²SCAN+rVV10": {"on_each_member's_sign": {"agree": 2, "disagree": 0}, "on_each_pair's_order": {"agree": 1, "disagree": 0}, "mean_difference": -0.11, "mean_absolute_difference_as_percent_of_the_mean_size": 12.0, "mean_absolute_difference_in_changes_between_members_as_percent_of_their_mean_size": 33.3}}}]}